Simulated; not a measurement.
{"material": "ErSi on ZnSe(001)", "family": "semiconductors under one contact", "design": {"semiconductor": "ZnSe", "face": "(001)", "contact": "ErSi"}, "name": "ErSi on ZnSe(001)", "semiconductor": "ZnSe", "semiconductor_face": "(001)", "contact": "ErSi", "contact_structure": "CrB type", "contact_space_group": "Cmcm", "spin": "none, so any magnetic order is left out", "terminating_element": null, "segregated_element": null, "method": "Periodic cells of alternating semiconductor and contact, each with two interfaces and its own orientation of the contact, which takes the strain. The learned potential PET-MAD chose each cell's endings and arrangement. Our DFT code then relaxed all but the semiconductor's middle in r²SCAN (PAW, 480 eV). A barrier joins r²SCAN's Fermi level to the bulk's HSE06 band edges through the electrostatic potential in that middle, with spin–orbit coupling in the valence edge. It and the interface energy are means of the cell's two interfaces. The interface energy is against the bulk semiconductor and the strained contact, whose strain energy is the learned potential's, at the chemical potentials given, and against the pure element for any added atoms. A relaxation has settled once its forces are under 0.12 eV/Å and the next step promises under 0.03 eV, or once they are under 0.35 eV/Å and two steps have gained under 0.03 eV.", "check_against_measurements": {"summary": "The calculated electron barriers were compared with 84 published values, for cleanly laid metals and a few silicides on 16 semiconductors, and their difference between two semiconductors under one contact was 0.42 eV off (root mean square), or 0.38 eV without two partly finished cases. Diamond, SiC, GaN and ZnO were then set aside, as their barriers had been 0.6 to 1.2 eV off in separate checks of changing the contact, and on the other eleven it was 0.30 eV off, against 0.58 eV for predicting none, with barriers that were 0.16 eV too low on average, and nearly 0.4 eV on ZnS, ZnTe and CdTe. The difference between two contacts on one III–V crystal was worse than predicting none, and so was that between two nitrides or other such compounds on Si or Ge. On Ge, counting a later comparison, six of the seven contacts that were calculated under 0.35 eV measure 0.49 to 0.60. The ordered alloys, InAs, GaSb, AlSb, AlP, BP, BAs, BeTe, CdSe, the polar faces of CdS, compound contacts on any of these but Si and Ge, hole barriers, interface energies and the effect of changing the face are unchecked.", "properties": {"electron barrier": {"bar": "missed, with an error in a change of 0.42 eV, against a bar of 0.40 and 1.50 for predicting no change, once two partly finished cases are counted", "least_change_taken_as_resolved": "0.45 eV"}}, "failed": {"a barrier's change between two contacts on one III–V crystal": "an error in a change of 0.22 eV, against a bar of 0.40 and 0.17 for predicting no change", "a barrier's change between two nitrides or other such compounds on Si or Ge": "an error in a change of 0.36 eV, against a bar of 0.40 and 0.26 for predicting no change"}}, "known_limit": "Where our DFT code holds a lanthanide's 4f shell in the core, it uses pslibrary's PAW files with an added f projector. That projector was set by agreement with VASP, so a repeat in VASP isn't wholly independent.", "notes": ["the 4f electrons of Er are held in the core, as for a trivalent atom", "every interface is clean and at 0 K; the search lets the outer 3 to 4 Å of each crystal mix, which for a reactive metal can take up most or all of the contact, as that may be only 11 Å thick", "the search is short and can miss the lowest arrangement, and the barriers have no image lowering or band bending", "the k-mesh is shifted to leave out the zone's centre, so states at a band's very edge aren't sampled; a negative barrier means that the Fermi level lies in the band, and its size is rough", "VASP supplied the band edges' small steps from the k-mesh to the true extrema, and the spin–orbit shift", "the learned potential was given Y in place of Er"], "caution": "Some of these results are doubtful; see the notes after them.", "electron_barrier_eV": 0.87, "hole_barrier_eV": 1.43, "hse06_band_gap_eV": 2.29, "interface_energy_J_per_m2": -1.1, "values_are": "means over the cells", "cells_without_a_result": 0, "barrier_standard_error_eV": 0.14, "barrier_standard_error_is": "from the difference between a cell's two interfaces", "chemical_potentials_against_the_elements_eV": {"Zn": -0.85, "Se": -0.85, "Er": -0.9, "Si": -0.9}, "cells": [{"contact_face": "(010)", "contact_strains_percent": [5.6, -5.0], "area_angstrom2": 64.2, "formula": "Er25Se39Si16Zn32", "electron_barrier_eV": 0.89, "hole_barrier_eV": 1.4, "interface_energy_J_per_m2": -1.37, "rough_electron_barriers_at_the_semiconductors_upper_and_lower_faces_from_the_field_in_its_middle_eV": [1.24, 0.54], "k_mesh": [4, 4, 1], "largest_force_eV_per_angstrom": 0.132, "relaxation_settled": true, "thickest_mixed_layer_angstrom": 3.3, "contact_atoms": 41, "contact_atoms_over_3.6_angstrom_from_the_semiconductors": 24, "structure_from_the_learned_potential": {"lattice_angstrom": [[8.015, 0.0, 0.0], [0.0, 8.015, 0.0], [-2.751, -3.696, 40.989]], "species": ["Si", "Si", "Si", "Si", "Er", "Er", "Er", "Er", "Er", "Er", "Se", "Se", "Se", "Se", "Er", "Zn", "Se", "Se", "Er", "Zn", "Zn", "Zn", "Se", "Se", "Se", "Se", "Zn", "Zn", "Zn", "Zn", "Se", "Se", "Se", "Se", "Zn", "Zn", "Zn", "Zn", "Se", "Se", "Se", "Se", "Zn", "Zn", "Zn", "Zn", "Se", "Se", "Se", "Se", "Zn", "Zn", "Zn", "Zn", "Se", "Se", "Se", "Se", "Zn", "Zn", "Zn", "Zn", "Se", "Se", "Se", "Se", "Zn", "Zn", "Zn", "Zn", "Se", "Se", "Se", "Se", "Zn", "Zn", "Zn", "Er", "Zn", "Se", "Se", "Se", "Se", "Se", "Er", "Er", "Er", "Er", "Er", "Er", "Er", "Er", "Si", "Si", "Si", "Si", "Si", "Si", "Si", "Si", "Er", "Er", "Er", "Er", "Er", "Er", "Er", "Er", "Si", "Si", "Si", "Si"], "cartesian_positions_angstrom": [[4.137, 2.539, -17.254], [0.13, 6.537, -17.244], [4.143, 6.528, -16.971], [0.134, 2.536, -16.948], [2.136, 0.524, -16.429], [6.137, 0.537, -16.403], [6.15, 4.537, -16.391], [2.138, 4.537, -16.369], [4.14, 6.513, -13.856], [0.143, 2.534, -13.857], [2.114, 0.457, -13.664], [5.996, 0.628, -13.576], [6.312, 4.671, -13.578], [2.008, 4.655, -13.452], [0.054, 6.797, -12.643], [3.613, 3.829, -11.267], [0.099, 1.626, -11.183], [4.343, 6.395, -11.056], [5.465, 1.33, -10.562], [2.163, 2.206, -9.94], [6.529, 5.889, -9.866], [1.016, 6.149, -9.761], [5.965, 3.747, -8.706], [2.098, 0.112, -8.558], [1.91, 4.166, -8.474], [6.096, 7.893, -8.329], [4.038, 4.028, -7.171], [7.879, 3.966, -7.12], [0.142, 0.076, -7.027], [4.014, 7.972, -7.016], [4.009, 5.964, -5.666], [4.003, 2.025, -5.698], [0.001, 6.007, -5.703], [0.003, 2.042, -5.638], [6.011, 2.004, -4.25], [6.011, 6.011, -4.25], [2.004, 2.004, -4.25], [2.004, 6.011, -4.25], [6.011, 4.007, -2.834], [6.011, 8.014, -2.834], [2.004, 4.007, -2.834], [2.004, 8.014, -2.834], [0.0, 8.014, -1.417], [0.0, 4.007, -1.417], [4.007, 8.014, -1.417], [4.007, 4.007, -1.417], [0.0, 2.004, 0.0], [0.0, 6.011, 0.0], [4.007, 2.004, 0.0], [4.007, 6.011, 0.0], [2.004, 6.011, 1.417], [2.004, 2.004, 1.417], [6.011, 6.011, 1.417], [6.011, 2.004, 1.417], [2.004, 8.014, 2.834], [2.004, 4.007, 2.834], [6.011, 8.014, 2.834], [6.011, 4.007, 2.834], [4.007, 4.007, 4.25], [4.007, 8.014, 4.25], [0.0, 4.007, 4.25], [0.0, 0.0, 4.25], [4.008, 6.041, 5.725], [4.102, 1.981, 5.67], [-0.066, 6.044, 5.682], [-0.036, 1.98, 5.622], [2.021, 1.925, 6.898], [1.946, 6.177, 7.047], [6.085, 2.04, 7.189], [5.987, 5.95, 7.21], [2.051, 3.983, 8.149], [6.383, 4.008, 8.627], [5.839, 0.036, 8.673], [1.669, 0.122, 8.611], [4.2, 3.65, 9.446], [4.219, 1.27, 10.081], [7.443, 0.608, 10.465], [1.666, 2.632, 10.491], [2.7, 7.534, 10.941], [3.076, 5.098, 11.111], [5.395, 2.856, 13.349], [5.42, 6.854, 13.379], [1.343, 2.851, 13.399], [1.304, 6.838, 13.507], [7.369, 0.849, 13.753], [3.389, 0.822, 13.794], [3.393, 4.859, 13.874], [7.346, 4.854, 13.992], [5.381, 2.839, 16.251], [5.38, 6.858, 16.267], [1.377, 2.842, 16.269], [1.381, 6.854, 16.307], [3.38, 0.846, 16.864], [7.381, 0.847, 16.89], [7.378, 4.846, 16.894], [3.384, 4.844, 16.92], [5.387, 4.847, 18.51], [5.397, 0.843, 18.497], [1.393, 4.841, 18.524], [1.384, 0.85, 18.511], [3.398, 2.838, 19.257], [3.391, 6.859, 19.26], [7.391, 2.848, 19.254], [7.398, 6.849, 19.257], [5.394, 4.883, 21.56], [5.397, 0.806, 21.559], [1.39, 4.814, 21.556], [1.388, 0.875, 21.553], [3.413, 2.842, 22.306], [3.364, 6.854, 22.302], [7.375, 2.835, 22.302], [7.426, 6.861, 22.301]]}, "structure_relaxed_in_r2scan": {"lattice_angstrom": [[8.015, 0.0, 0.0], [0.0, 8.015, 0.0], [-2.53, -4.033, 40.808]], "species": ["Si", "Si", "Si", "Si", "Er", "Er", "Er", "Er", "Er", "Er", "Se", "Se", "Se", "Se", "Er", "Zn", "Se", "Se", "Er", "Zn", "Zn", "Zn", "Se", "Se", "Se", "Se", "Zn", "Zn", "Zn", "Zn", "Se", "Se", "Se", "Se", "Zn", "Zn", "Zn", "Zn", "Se", "Se", "Se", "Se", "Zn", "Zn", "Zn", "Zn", "Se", "Se", "Se", "Se", "Zn", "Zn", "Zn", "Zn", "Se", "Se", "Se", "Se", "Zn", "Zn", "Zn", "Zn", "Se", "Se", "Se", "Se", "Zn", "Zn", "Zn", "Zn", "Se", "Se", "Se", "Se", "Zn", "Zn", "Zn", "Er", "Zn", "Se", "Se", "Se", "Se", "Se", "Er", "Er", "Er", "Er", "Er", "Er", "Er", "Er", "Si", "Si", "Si", "Si", "Si", "Si", "Si", "Si", "Er", "Er", "Er", "Er", "Er", "Er", "Er", "Er", "Si", "Si", "Si", "Si"], "cartesian_positions_angstrom": [[3.937, 2.721, -17.228], [-0.058, 6.714, -17.234], [3.966, 6.7, -16.88], [-0.01, 2.712, -16.897], [1.958, 0.683, -16.476], [5.955, 0.725, -16.525], [5.972, 4.708, -16.479], [1.951, 4.725, -16.392], [4.04, 6.684, -13.927], [-0.058, 2.717, -13.98], [1.886, 0.556, -13.706], [5.827, 0.884, -13.8], [6.165, 4.84, -13.704], [1.918, 4.729, -13.45], [-0.346, 6.998, -12.613], [2.835, 2.535, -12.12], [-0.079, 1.708, -11.246], [4.792, 6.937, -11.243], [5.38, 1.555, -10.468], [1.921, 2.044, -9.841], [6.456, 6.01, -9.75], [0.946, 6.072, -9.843], [5.922, 3.846, -8.673], [2.09, -0.018, -8.558], [1.928, 4.12, -8.583], [6.113, 8.016, -8.294], [3.987, 4.042, -7.163], [7.93, 3.967, -7.162], [0.161, 0.06, -6.999], [4.033, 7.991, -7.018], [4.002, 5.978, -5.666], [3.994, 2.038, -5.694], [0.001, 5.987, -5.702], [0.012, 2.054, -5.643], [6.011, 2.004, -4.25], [6.011, 6.011, -4.25], [2.004, 2.004, -4.25], [2.004, 6.011, -4.25], [6.011, 4.007, -2.834], [6.011, 8.014, -2.834], [2.004, 4.007, -2.834], [2.004, 8.014, -2.834], [0.0, 8.014, -1.417], [0.0, 4.007, -1.417], [4.007, 8.014, -1.417], [4.007, 4.007, -1.417], [0.0, 2.004, 0.0], [0.0, 6.011, 0.0], [4.007, 2.004, 0.0], [4.007, 6.011, 0.0], [2.004, 6.011, 1.417], [2.004, 2.004, 1.417], [6.011, 6.011, 1.417], [6.011, 2.004, 1.417], [2.004, 8.014, 2.834], [2.004, 4.007, 2.834], [6.011, 8.014, 2.834], [6.011, 4.007, 2.834], [4.007, 4.007, 4.25], [4.007, 8.014, 4.25], [0.0, 4.007, 4.25], [0.0, 0.0, 4.25], [4.003, 6.031, 5.708], [4.1, 1.984, 5.66], [-0.043, 6.039, 5.675], [-0.047, 1.98, 5.6], [2.006, 1.935, 6.878], [1.963, 6.113, 7.089], [6.091, 2.04, 7.196], [5.988, 5.943, 7.184], [1.927, 3.934, 8.203], [6.328, 4.015, 8.605], [5.942, 0.006, 8.645], [1.77, 0.123, 8.593], [4.165, 3.584, 9.402], [4.153, 1.136, 9.848], [7.51, 0.49, 10.522], [1.77, 2.489, 10.518], [2.746, 7.454, 11.065], [3.069, 4.981, 11.139], [5.405, 2.708, 13.359], [5.441, 6.704, 13.403], [1.377, 2.696, 13.399], [1.314, 6.691, 13.525], [7.393, 0.707, 13.787], [3.415, 0.676, 13.814], [3.416, 4.704, 13.859], [7.362, 4.699, 13.979], [5.4, 2.69, 16.246], [5.391, 6.7, 16.252], [1.387, 2.691, 16.254], [1.394, 6.701, 16.298], [3.394, 0.692, 16.711], [7.396, 0.695, 16.745], [7.399, 4.688, 16.777], [3.393, 4.689, 16.801], [5.396, 4.684, 18.511], [5.402, 0.691, 18.502], [1.395, 4.695, 18.522], [1.389, 0.683, 18.507], [3.371, 2.676, 19.125], [3.422, 6.707, 19.125], [7.426, 2.684, 19.125], [7.372, 6.7, 19.131], [5.416, 4.707, 21.406], [5.412, 0.663, 21.404], [1.387, 4.669, 21.411], [1.394, 0.702, 21.409], [3.427, 2.679, 22.059], [3.368, 6.698, 22.047], [7.382, 2.673, 22.07], [7.431, 6.703, 22.097]]}}, {"contact_face": "(010)", "contact_strains_percent": [5.6, -5.0], "area_angstrom2": 80.3, "formula": "Er30Se47Si20Zn40", "electron_barrier_eV": 0.92, "hole_barrier_eV": 1.37, "interface_energy_J_per_m2": -1.11, "k_mesh": [4, 4, 1], "largest_force_eV_per_angstrom": 0.105, "relaxation_settled": true, "thickest_mixed_layer_angstrom": 3.3, "contact_atoms": 50, "contact_atoms_over_3.6_angstrom_from_the_semiconductors": 30, "structure_from_the_learned_potential": {"lattice_angstrom": [[4.007, 8.015, 0.0], [-8.015, 4.007, 0.0], [0.22, -1.909, 40.102]], "species": ["Si", "Si", "Si", "Si", "Si", "Er", "Er", "Er", "Er", "Er", "Er", "Er", "Er", "Er", "Er", "Se", "Se", "Se", "Se", "Se", "Zn", "Zn", "Zn", "Zn", "Zn", "Se", "Se", "Se", "Se", "Se", "Zn", "Zn", "Zn", "Zn", "Zn", "Se", "Se", "Se", "Se", "Se", "Zn", "Zn", "Zn", "Zn", "Zn", "Se", "Se", "Se", "Se", "Se", "Zn", "Zn", "Zn", "Zn", "Zn", "Se", "Se", "Se", "Se", "Se", "Zn", "Zn", "Zn", "Zn", "Zn", "Se", "Se", "Se", "Se", "Se", "Zn", "Zn", "Zn", "Zn", "Zn", "Se", "Se", "Se", "Se", "Se", "Zn", "Zn", "Zn", "Zn", "Zn", "Se", "Se", "Se", "Se", "Se", "Zn", "Zn", "Zn", "Zn", "Er", "Se", "Se", "Zn", "Se", "Se", "Se", "Se", "Se", "Er", "Er", "Er", "Er", "Er", "Er", "Er", "Er", "Er", "Si", "Si", "Si", "Si", "Si", "Si", "Si", "Si", "Si", "Si", "Er", "Er", "Er", "Er", "Er", "Er", "Er", "Er", "Er", "Er", "Si", "Si", "Si", "Si", "Si"], "cartesian_positions_angstrom": [[-5.99, 6.01, -15.73], [-2.795, 8.413, -15.732], [-0.388, 5.207, -15.726], [2.833, 7.617, -15.728], [-3.583, 2.817, -15.727], [0.018, 8.017, -15.156], [-6.387, 3.204, -15.101], [-5.598, 8.814, -15.102], [-3.189, 5.61, -15.072], [-0.782, 2.407, -15.072], [2.806, 7.634, -12.788], [-2.77, 8.398, -12.79], [-5.991, 6.015, -12.734], [-0.348, 5.224, -12.668], [-3.621, 2.795, -12.66], [0.02, 8.017, -12.364], [-2.437, 11.192, -12.204], [-5.542, 8.849, -12.204], [-0.799, 2.399, -12.138], [-3.171, 5.622, -12.132], [-6.009, 6.013, -9.86], [-1.112, 10.222, -9.842], [1.117, 5.808, -9.828], [-1.307, 5.935, -9.768], [-2.701, 2.084, -9.736], [-2.019, 8.08, -8.721], [2.023, 7.948, -8.713], [-2.002, 4.015, -8.391], [-6.007, 4.0, -8.411], [-6.01, 8.019, -8.405], [0.0, 8.014, -7.211], [-3.936, 8.054, -7.112], [3.943, 7.978, -7.112], [-4.019, 4.038, -6.986], [0.012, 3.978, -6.984], [0.002, 9.975, -5.696], [-3.996, 6.068, -5.662], [-4.006, 10.019, -5.675], [-0.012, 1.948, -5.661], [-0.003, 6.056, -5.695], [2.004, 6.011, -4.25], [-2.004, 2.004, -4.25], [-2.004, 6.011, -4.25], [-2.004, 10.018, -4.25], [-6.011, 6.011, -4.25], [2.004, 8.014, -2.834], [-2.004, 4.007, -2.834], [-2.004, 8.014, -2.834], [-6.011, 4.007, -2.834], [-6.011, 8.014, -2.834], [-4.007, 8.014, -1.417], [0.0, 0.0, -1.417], [0.0, 4.007, -1.417], [0.0, 8.014, -1.417], [-4.007, 4.007, -1.417], [-4.007, 10.018, 0.0], [0.0, 2.004, 0.0], [0.0, 6.011, 0.0], [0.0, 10.018, 0.0], [-4.007, 6.011, 0.0], [-2.004, 6.011, 1.417], [-2.004, 10.018, 1.417], [-6.011, 6.011, 1.417], [2.004, 6.011, 1.417], [-2.004, 2.004, 1.417], [-2.004, 8.014, 2.834], [-6.011, 4.007, 2.834], [-6.011, 8.014, 2.834], [2.004, 8.014, 2.834], [-2.004, 4.007, 2.834], [0.0, 4.007, 4.25], [0.0, 8.014, 4.25], [-4.007, 4.007, 4.25], [-4.007, 8.014, 4.25], [0.0, 0.0, 4.25], [-0.082, 6.002, 5.659], [0.004, 10.027, 5.647], [-3.96, 6.021, 5.694], [-3.996, 9.997, 5.685], [0.02, 2.014, 5.659], [1.929, 5.866, 6.99], [-5.977, 5.988, 7.052], [-1.989, 2.137, 7.053], [-1.959, 9.988, 7.103], [-2.003, 6.088, 7.228], [1.929, 7.976, 8.251], [-6.0, 3.998, 8.497], [-5.992, 7.937, 8.538], [-2.105, 4.051, 8.588], [-1.799, 8.116, 8.709], [-3.878, 8.885, 9.555], [-4.075, 11.778, 9.672], [-0.075, 3.706, 9.874], [-4.264, 3.255, 10.156], [0.927, 8.703, 10.723], [-0.466, 1.621, 11.205], [0.337, 5.957, 11.29], [2.789, 5.953, 11.237], [0.607, 8.935, 13.761], [-2.61, 6.52, 13.783], [-5.743, 4.084, 13.831], [-4.925, 9.627, 13.839], [-0.167, 3.337, 13.996], [0.243, 6.101, 14.139], [-2.971, 3.706, 14.3], [-2.152, 9.339, 14.35], [-5.418, 6.85, 14.376], [0.69, 8.893, 16.662], [-5.816, 4.108, 16.693], [-4.951, 9.745, 16.696], [-2.563, 6.508, 16.69], [-0.175, 3.269, 16.754], [-5.362, 6.919, 17.298], [0.248, 6.108, 17.312], [-2.135, 9.316, 17.279], [-2.991, 3.695, 17.292], [-0.568, 0.487, 17.608], [-1.364, 4.916, 18.945], [-3.774, 8.099, 18.931], [1.841, 7.306, 18.996], [-4.568, 2.495, 18.907], [-6.991, 5.683, 19.027], [-0.966, 7.717, 19.685], [-3.349, 10.872, 19.739], [-1.795, 2.122, 19.748], [-4.174, 5.296, 19.69], [1.442, 4.493, 19.7], [-1.372, 4.905, 22.0], [-3.773, 8.098, 22.001], [1.842, 7.306, 22.014], [-4.568, 2.498, 22.004], [-6.979, 5.693, 22.022], [-0.968, 7.717, 22.73], [-3.367, 10.909, 22.767], [-1.766, 2.1, 22.781], [-4.171, 5.296, 22.754], [1.44, 4.492, 22.735]]}, "structure_relaxed_in_r2scan": {"lattice_angstrom": [[4.007, 8.015, 0.0], [-8.015, 4.007, 0.0], [0.211, -1.92, 39.905]], "species": ["Si", "Si", "Si", "Si", "Si", "Er", "Er", "Er", "Er", "Er", "Er", "Er", "Er", "Er", "Er", "Se", "Se", "Se", "Se", "Se", "Zn", "Zn", "Zn", "Zn", "Zn", "Se", "Se", "Se", "Se", "Se", "Zn", "Zn", "Zn", "Zn", "Zn", "Se", "Se", "Se", "Se", "Se", "Zn", "Zn", "Zn", "Zn", "Zn", "Se", "Se", "Se", "Se", "Se", "Zn", "Zn", "Zn", "Zn", "Zn", "Se", "Se", "Se", "Se", "Se", "Zn", "Zn", "Zn", "Zn", "Zn", "Se", "Se", "Se", "Se", "Se", "Zn", "Zn", "Zn", "Zn", "Zn", "Se", "Se", "Se", "Se", "Se", "Zn", "Zn", "Zn", "Zn", "Zn", "Se", "Se", "Se", "Se", "Se", "Zn", "Zn", "Zn", "Zn", "Er", "Se", "Se", "Zn", "Se", "Se", "Se", "Se", "Se", "Er", "Er", "Er", "Er", "Er", "Er", "Er", "Er", "Er", "Si", "Si", "Si", "Si", "Si", "Si", "Si", "Si", "Si", "Si", "Er", "Er", "Er", "Er", "Er", "Er", "Er", "Er", "Er", "Er", "Si", "Si", "Si", "Si", "Si"], "cartesian_positions_angstrom": [[-5.998, 6.007, -15.614], [-2.796, 8.416, -15.646], [-0.395, 5.196, -15.608], [2.827, 7.617, -15.644], [-3.584, 2.82, -15.612], [0.014, 8.014, -15.124], [-6.392, 3.196, -15.06], [-5.599, 8.823, -15.065], [-3.184, 5.621, -15.035], [-0.791, 2.4, -15.031], [2.813, 7.64, -12.765], [-2.784, 8.393, -12.767], [-5.995, 6.017, -12.698], [-0.355, 5.23, -12.668], [-3.625, 2.783, -12.672], [0.015, 8.014, -12.342], [-2.43, 11.181, -12.184], [-5.556, 8.862, -12.186], [-0.822, 2.397, -12.128], [-3.16, 5.619, -12.134], [-6.003, 6.007, -9.904], [-1.099, 10.276, -9.848], [1.104, 5.756, -9.842], [-1.328, 5.92, -9.785], [-2.675, 2.098, -9.778], [-2.012, 8.095, -8.757], [2.016, 7.935, -8.752], [-2.002, 4.01, -8.382], [-5.998, 4.012, -8.397], [-6.021, 8.007, -8.399], [0.0, 8.015, -7.23], [-3.934, 8.066, -7.146], [3.937, 7.964, -7.144], [-4.019, 4.045, -6.982], [0.015, 3.971, -6.982], [0.005, 9.968, -5.687], [-3.992, 6.08, -5.656], [-4.007, 10.018, -5.668], [-0.015, 1.936, -5.656], [-0.004, 6.062, -5.687], [2.004, 6.011, -4.25], [-2.004, 2.004, -4.25], [-2.004, 6.011, -4.25], [-2.004, 10.018, -4.25], [-6.011, 6.011, -4.25], [2.004, 8.014, -2.834], [-2.004, 4.007, -2.834], [-2.004, 8.014, -2.834], [-6.011, 4.007, -2.834], [-6.011, 8.014, -2.834], [-4.007, 8.014, -1.417], [0.0, 0.0, -1.417], [0.0, 4.007, -1.417], [0.0, 8.014, -1.417], [-4.007, 4.007, -1.417], [-4.007, 10.018, 0.0], [0.0, 2.004, 0.0], [0.0, 6.011, 0.0], [0.0, 10.018, 0.0], [-4.007, 6.011, 0.0], [-2.004, 6.011, 1.417], [-2.004, 10.018, 1.417], [-6.011, 6.011, 1.417], [2.004, 6.011, 1.417], [-2.004, 2.004, 1.417], [-2.004, 8.014, 2.834], [-6.011, 4.007, 2.834], [-6.011, 8.014, 2.834], [2.004, 8.014, 2.834], [-2.004, 4.007, 2.834], [0.0, 4.007, 4.25], [0.0, 8.014, 4.25], [-4.007, 4.007, 4.25], [-4.007, 8.014, 4.25], [0.0, 0.0, 4.25], [-0.08, 6.005, 5.661], [0.01, 10.026, 5.657], [-3.959, 6.022, 5.69], [-4.004, 9.997, 5.689], [0.016, 2.014, 5.667], [1.922, 5.877, 7.01], [-5.973, 5.994, 7.055], [-1.986, 2.122, 7.084], [-1.964, 9.983, 7.105], [-2.011, 6.1, 7.239], [1.906, 7.97, 8.293], [-6.001, 4.001, 8.502], [-5.998, 7.942, 8.551], [-2.103, 4.063, 8.59], [-1.817, 8.118, 8.722], [-3.899, 8.913, 9.543], [-4.081, 11.844, 9.662], [-0.085, 3.724, 9.902], [-4.23, 3.183, 10.091], [0.91, 8.665, 10.783], [-0.516, 1.613, 11.222], [0.389, 5.952, 11.325], [2.846, 5.968, 11.321], [0.586, 8.956, 13.79], [-2.598, 6.522, 13.841], [-5.691, 4.077, 13.895], [-4.923, 9.606, 13.864], [-0.137, 3.38, 14.054], [0.244, 6.126, 14.184], [-2.942, 3.723, 14.384], [-2.152, 9.342, 14.415], [-5.409, 6.822, 14.426], [0.674, 8.913, 16.689], [-5.783, 4.101, 16.728], [-4.952, 9.732, 16.722], [-2.558, 6.516, 16.742], [-0.159, 3.299, 16.791], [-5.381, 6.888, 17.269], [0.279, 6.152, 17.233], [-2.149, 9.311, 17.288], [-2.959, 3.712, 17.309], [-0.56, 0.488, 17.505], [-1.405, 4.886, 19.015], [-3.758, 8.125, 18.989], [1.859, 7.317, 18.982], [-4.568, 2.487, 18.966], [-6.996, 5.676, 19.026], [-0.97, 7.701, 19.636], [-3.354, 10.89, 19.699], [-1.783, 2.106, 19.703], [-4.172, 5.305, 19.654], [1.434, 4.503, 19.627], [-1.371, 4.896, 21.926], [-3.784, 8.098, 21.916], [1.831, 7.298, 21.94], [-4.574, 2.495, 21.933], [-6.983, 5.697, 21.958], [-0.981, 7.711, 22.582], [-3.376, 10.907, 22.633], [-1.777, 2.086, 22.648], [-4.173, 5.294, 22.614], [1.438, 4.489, 22.573]]}}, {"contact_face": "(110)", "contact_strains_percent": [1.0, -0.4], "area_angstrom2": 64.2, "formula": "Er26Se37Si18Zn32", "electron_barrier_eV": 0.78, "hole_barrier_eV": 1.51, "interface_energy_J_per_m2": -0.82, "rough_electron_barriers_at_the_semiconductors_upper_and_lower_faces_from_the_field_in_its_middle_eV": [0.99, 0.58], "k_mesh": [6, 2, 1], "largest_force_eV_per_angstrom": 0.096, "relaxation_settled": true, "thickest_mixed_layer_angstrom": 2.3, "contact_atoms": 44, "contact_atoms_over_3.6_angstrom_from_the_semiconductors": 30, "structure_from_the_learned_potential": {"lattice_angstrom": [[4.007, 4.007, 0.0], [-8.015, 8.015, 0.0], [-0.964, -2.695, 40.381]], "species": ["Si", "Si", "Si", "Si", "Si", "Si", "Er", "Er", "Er", "Er", "Er", "Er", "Se", "Se", "Se", "Zn", "Se", "Er", "Zn", "Zn", "Zn", "Se", "Se", "Se", "Se", "Zn", "Zn", "Zn", "Zn", "Se", "Se", "Se", "Se", "Zn", "Zn", "Zn", "Zn", "Se", "Se", "Se", "Se", "Zn", "Zn", "Zn", "Zn", "Se", "Se", "Se", "Se", "Zn", "Zn", "Zn", "Zn", "Se", "Se", "Se", "Se", "Zn", "Zn", "Zn", "Zn", "Se", "Se", "Se", "Se", "Zn", "Zn", "Zn", "Zn", "Se", "Se", "Se", "Se", "Zn", "Zn", "Zn", "Zn", "Er", "Se", "Se", "Se", "Se", "Se", "Er", "Er", "Er", "Er", "Er", "Er", "Si", "Si", "Si", "Si", "Si", "Si", "Er", "Er", "Er", "Er", "Er", "Er", "Si", "Si", "Si", "Si", "Si", "Si", "Er", "Er", "Er", "Er", "Er", "Er"], "cartesian_positions_angstrom": [[-4.617, 9.977, -16.312], [-1.922, 7.289, -16.3], [0.716, 4.614, -16.291], [-1.634, 4.903, -15.631], [-4.303, 7.614, -15.628], [1.031, 2.26, -15.593], [-2.231, 9.695, -14.715], [3.091, 4.334, -14.677], [0.449, 6.989, -14.655], [-2.828, 6.43, -13.412], [-0.196, 3.672, -13.343], [-5.504, 9.01, -13.372], [-3.574, 11.104, -12.582], [-0.75, 8.52, -12.57], [1.872, 5.696, -12.467], [-0.467, 6.104, -11.754], [-4.067, 7.796, -11.254], [-2.124, 9.96, -10.494], [-1.154, 2.003, -10.054], [1.241, 2.11, -9.875], [-1.627, 5.97, -9.705], [2.062, 4.081, -8.62], [-2.028, 3.905, -8.554], [-6.088, 8.026, -8.521], [-1.956, 8.02, -8.418], [0.033, 4.02, -7.156], [-4.069, 8.021, -7.097], [3.981, 4.003, -7.065], [-3.96, 3.997, -7.004], [0.001, 2.029, -5.695], [0.004, 5.978, -5.672], [-4.002, 6.027, -5.67], [-4.019, 10.012, -5.673], [-6.011, 6.011, -4.25], [2.004, 2.004, -4.25], [-2.004, 2.004, -4.25], [-2.004, 6.011, -4.25], [-6.011, 8.014, -2.834], [2.004, 4.007, -2.834], [-2.004, 4.007, -2.834], [-2.004, 8.014, -2.834], [0.0, 8.014, -1.417], [-4.007, 8.014, -1.417], [4.007, 4.007, -1.417], [0.0, 4.007, -1.417], [-4.007, 6.011, 0.0], [-4.007, 10.018, 0.0], [0.0, 2.004, 0.0], [0.0, 6.011, 0.0], [-2.004, 2.004, 1.417], [-2.004, 6.011, 1.417], [-2.004, 10.018, 1.417], [2.004, 2.004, 1.417], [-2.004, 4.007, 2.834], [-2.004, 8.014, 2.834], [-6.011, 8.014, 2.834], [2.004, 4.007, 2.834], [4.007, 4.007, 4.25], [0.0, 4.007, 4.25], [0.0, 8.014, 4.25], [-4.007, 8.014, 4.25], [0.004, 2.015, 5.679], [0.009, 6.006, 5.652], [-4.027, 6.01, 5.693], [-4.024, 10.01, 5.654], [-1.98, 6.038, 7.053], [1.988, 5.951, 7.082], [-2.062, 9.95, 7.092], [2.023, 2.086, 7.095], [-1.985, 3.998, 8.454], [-6.099, 8.029, 8.446], [-1.902, 7.971, 8.579], [2.115, 4.045, 8.61], [0.05, 3.298, 9.694], [-4.032, 7.461, 9.711], [0.103, 0.956, 9.989], [-5.784, 6.035, 10.59], [-3.47, 4.183, 10.803], [-1.234, 6.059, 11.517], [-3.84, 9.15, 11.52], [-7.254, 8.324, 12.906], [-1.965, 2.867, 12.946], [-4.55, 5.574, 13.09], [-2.569, 7.589, 13.642], [-5.214, 10.255, 13.696], [0.022, 4.937, 13.747], [-0.539, 1.613, 15.007], [-5.915, 6.986, 15.044], [-3.211, 4.248, 15.124], [-3.816, 9.017, 15.954], [1.528, 3.679, 15.961], [-1.182, 6.354, 15.984], [-6.177, 9.349, 16.68], [-0.821, 3.987, 16.691], [-3.53, 6.67, 16.698], [-1.479, 8.707, 17.818], [-4.141, 11.381, 17.802], [1.202, 6.023, 17.812], [-4.748, 8.109, 18.938], [0.603, 2.758, 18.942], [-2.079, 5.427, 18.935], [-2.688, 10.163, 20.079], [2.656, 4.815, 20.077], [-0.017, 7.485, 20.079], [-2.389, 7.789, 20.68], [-5.06, 10.461, 20.68], [0.282, 5.113, 20.678], [-4.334, 5.839, 21.826], [-7.014, 8.511, 21.828], [-1.667, 3.16, 21.826], [-3.609, 9.25, 22.952], [1.731, 3.89, 22.953], [-0.928, 6.568, 22.95]]}, "structure_relaxed_in_r2scan": {"lattice_angstrom": [[4.007, 4.007, 0.0], [-8.015, 8.015, 0.0], [-0.96, -2.713, 40.159]], "species": ["Si", "Si", "Si", "Si", "Si", "Si", "Er", "Er", "Er", "Er", "Er", "Er", "Se", "Se", "Se", "Zn", "Se", "Er", "Zn", "Zn", "Zn", "Se", "Se", "Se", "Se", "Zn", "Zn", "Zn", "Zn", "Se", "Se", "Se", "Se", "Zn", "Zn", "Zn", "Zn", "Se", "Se", "Se", "Se", "Zn", "Zn", "Zn", "Zn", "Se", "Se", "Se", "Se", "Zn", "Zn", "Zn", "Zn", "Se", "Se", "Se", "Se", "Zn", "Zn", "Zn", "Zn", "Se", "Se", "Se", "Se", "Zn", "Zn", "Zn", "Zn", "Se", "Se", "Se", "Se", "Zn", "Zn", "Zn", "Zn", "Er", "Se", "Se", "Se", "Se", "Se", "Er", "Er", "Er", "Er", "Er", "Er", "Si", "Si", "Si", "Si", "Si", "Si", "Er", "Er", "Er", "Er", "Er", "Er", "Si", "Si", "Si", "Si", "Si", "Si", "Er", "Er", "Er", "Er", "Er", "Er"], "cartesian_positions_angstrom": [[-4.615, 10.001, -16.243], [-1.907, 7.319, -16.24], [0.715, 4.635, -16.225], [-1.667, 4.91, -15.609], [-4.303, 7.622, -15.584], [1.011, 2.254, -15.557], [-2.234, 9.711, -14.688], [3.069, 4.335, -14.634], [0.428, 6.982, -14.613], [-2.81, 6.434, -13.383], [-0.235, 3.72, -13.385], [-5.506, 9.038, -13.362], [-3.549, 11.124, -12.577], [-0.756, 8.551, -12.581], [1.928, 5.742, -12.464], [-0.456, 6.122, -11.797], [-4.085, 7.823, -11.263], [-2.098, 9.956, -10.545], [-1.172, 1.972, -10.045], [1.225, 2.041, -9.816], [-1.565, 5.963, -9.722], [2.059, 4.047, -8.62], [-2.027, 3.897, -8.566], [-6.093, 7.972, -8.518], [-1.965, 8.038, -8.451], [0.023, 4.019, -7.163], [-4.059, 8.009, -7.118], [3.97, 3.98, -7.065], [-3.972, 3.999, -7.037], [0.003, 2.02, -5.692], [0.004, 5.98, -5.674], [-3.999, 6.02, -5.671], [-4.021, 9.995, -5.666], [-6.011, 6.011, -4.25], [2.004, 2.004, -4.25], [-2.004, 2.004, -4.25], [-2.004, 6.011, -4.25], [-6.011, 8.014, -2.834], [2.004, 4.007, -2.834], [-2.004, 4.007, -2.834], [-2.004, 8.014, -2.834], [0.0, 8.014, -1.417], [-4.007, 8.014, -1.417], [4.007, 4.007, -1.417], [0.0, 4.007, -1.417], [-4.007, 6.011, 0.0], [-4.007, 10.018, 0.0], [0.0, 2.004, 0.0], [0.0, 6.011, 0.0], [-2.004, 2.004, 1.417], [-2.004, 6.011, 1.417], [-2.004, 10.018, 1.417], [2.004, 2.004, 1.417], [-2.004, 4.007, 2.834], [-2.004, 8.014, 2.834], [-6.011, 8.014, 2.834], [2.004, 4.007, 2.834], [4.007, 4.007, 4.25], [0.0, 4.007, 4.25], [0.0, 8.014, 4.25], [-4.007, 8.014, 4.25], [-0.004, 2.017, 5.681], [0.003, 6.005, 5.657], [-4.027, 6.011, 5.692], [-4.026, 10.013, 5.658], [-1.987, 6.036, 7.078], [1.975, 5.962, 7.107], [-2.066, 9.954, 7.121], [2.021, 2.079, 7.118], [-2.03, 4.01, 8.492], [-6.091, 8.026, 8.474], [-1.9, 7.972, 8.594], [2.11, 4.051, 8.621], [0.031, 3.3, 9.654], [-4.001, 7.417, 9.755], [0.13, 0.971, 10.004], [-5.794, 6.022, 10.558], [-3.456, 4.247, 10.868], [-1.201, 6.107, 11.56], [-3.814, 9.142, 11.572], [-7.216, 8.326, 12.956], [-1.968, 2.896, 12.99], [-4.54, 5.58, 13.151], [-2.558, 7.586, 13.649], [-5.187, 10.249, 13.754], [0.019, 4.947, 13.801], [-0.534, 1.612, 15.012], [-5.911, 6.988, 15.083], [-3.21, 4.241, 15.146], [-3.806, 9.019, 15.967], [1.545, 3.697, 15.958], [-1.173, 6.351, 15.994], [-6.19, 9.348, 16.674], [-0.828, 3.961, 16.689], [-3.538, 6.65, 16.694], [-1.477, 8.706, 17.797], [-4.139, 11.383, 17.781], [1.203, 6.019, 17.792], [-4.755, 8.1, 18.892], [0.599, 2.75, 18.901], [-2.084, 5.419, 18.891], [-2.675, 10.174, 20.013], [2.664, 4.822, 20.011], [-0.008, 7.496, 20.015], [-2.409, 7.77, 20.597], [-5.074, 10.44, 20.599], [0.26, 5.09, 20.594], [-4.334, 5.84, 21.719], [-7.015, 8.508, 21.715], [-1.68, 3.153, 21.708], [-3.616, 9.242, 22.819], [1.717, 3.879, 22.822], [-0.932, 6.553, 22.813]]}}], "notes_on_the_results": {"notes": ["in cells 1, 2 and 3 the two interfaces together are rich in the semiconductor's anions, as the search could choose among a face's endings and add atoms; a real contact with fewer to draw on could have another barrier", "the chemical potentials given are in the middle of the range that the two crystals allow; the search could add or remove atoms at those, as if from a reservoir, and the interface energy includes what that gained; had the two crystals been their only source, with pure elements left over, the same cells would give about 0.5 J/m², or less if those elements reacted in turn", "in all of its cells the two crystals have mixed, so the interface isn't abrupt: the barrier there is that of the mixed layer found, and not of the contact's own crystal and face, and the interface energy includes the heat of that reaction, as far as this thin cell and short search let it go", "the calculated gap is 0.2 to 0.4 eV narrower than the measured one"]}, "run_times": ["structure search with the learned potential PET-MAD, 6 runs (107 to 142 atoms): 429 to 661 s each on 16 vCPUs (AMD EPYC).", "r²SCAN relaxation in our DFT code, 3 runs (112 to 137 atoms): 113 to 538 s each on 16 vCPUs (AMD EPYC, Intel Xeon).", "r²SCAN single point in our DFT code (112 atoms): 818 s on 16 vCPUs (AMD EPYC).", "r²SCAN single point in our DFT code (137 atoms): 280 s on 60 vCPUs (AMD EPYC).", "r²SCAN single point in our DFT code (113 atoms): 158 s on 16 vCPUs (AMD EPYC)."]}